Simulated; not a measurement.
{"formula": "LaAgMgTe3", "space_group": "P2_1/m", "property": "phonon spectrum", "method": {"name": "harmonic phonons by finite displacements in r²SCAN+rVV10", "program": "The DFT code for the forces and phonopy 4.13 for the interpolation, with our own scripts for the force constants and sums", "known_error": "In our tests of r²SCAN on insulators without moments, the highest optical frequency at Γ, without any longitudinal shift, was typically 1.3% from the measured one (91 crystals) and the entropy at 298 K 1.2% (62), with nine in ten within about 6 and 4%, but one soft polar mode was 30% too low."}, "notes": ["The force constants are from frozen waves at 8 distinct wavevectors, on a superlattice that is at least 8 Å across.", "The LO–TO splitting is from Born charges and ε∞ found by perturbation theory with r²SCAN.", "The optical frequencies at Γ are without the shift of the longitudinal modes.", "On a superlattice under 10 Å across the displacements may be off by 5% or more, since it has few of the long waves on which they rest.", "The sums over the modes are given whether or not the crystal survives to each temperature, and leave out anharmonicity and thermal expansion.", "An instability between the calculated wavevectors could be missed, as could a weak one to a uniform strain.", "The Debye temperature is that of a Debye spectrum with the same mean frequency, and can lie far from the usual one, which rests on the sound waves.", "The dispersion's lines are in the reciprocal axes of the conventional cell, and run from Γ up to the wave that doubles the primitive cell. A point with * is interpolated, which is least sure for the lowest branches, and can make a real mode imaginary. At ζ = 0 the longitudinal modes have their shift for that direction. On a superlattice under 10 Å across, a low mode with * can be off by half or more, as one was in our test of HfVGe.", "Wavevectors q are in the reciprocal axes of the conventional cell.", "The values leave out spin–orbit coupling.", "The remaining notes are on the crystal's structure and ground state.", "r²SCAN+rVV10 puts Cu's and Ag's filled d levels too high, so such a compound's gap is typically 0.6 to 1.1 eV too narrow, and can close.", "With spin–orbit coupling a gap in r²SCAN+rVV10 is usually too narrow, so it needn't be nearer the real one than the gap without."], "structure": {"cell": {"a": 8.471, "b": 4.33, "c": 9.652, "beta": 103.38}, "sites": [["Ag", "2e", 0.0807, 0.25, 0.0793], ["La", "2e", 0.1935, 0.25, 0.749], ["Mg", "2e", 0.6661, 0.25, 0.6583], ["Te", "2e", 0.0952, 0.25, 0.3721], ["Te", "2e", 0.5727, 0.25, 0.3503], ["Te", "2e", 0.726, 0.25, 0.9812]], "relaxed_in": "r²SCAN+rVV10", "starting_structure": "a calculated one from the Alexandria database"}, "values": {"has_imaginary_modes": false, "highest_frequency_cm-1": 229, "optical_frequencies_at_gamma_cm-1": [30, 46, 47, 52, 55, 67, 70, 78, 78, 83, 88, 89, 95, 97, 103, 106, 109, 114, 115, 118, 120, 120, 130, 137, 138, 140, 144, 162, 164, 183, 184, 204, 207], "highest_longitudinal_frequency_at_gamma_cm-1": 228, "frequencies_at_zone_boundary_cm-1": {"q = (1/2, 0, 1/2)": [18, 35, 41, 44, 46, 56, 59, 59, 67, 67, 72, 74, 80, 81, 85, 93, 99, 99, 109, 111, 114, 114, 114, 117, 123, 134, 137, 141, 142, 156, 162, 163, 181, 192, 220, 229], "q = (0, 0, 1/2)": [24, 25, 30, 31, 45, 53, 57, 59, 62, 65, 70, 74, 78, 88, 89, 96, 97, 105, 107, 108, 112, 115, 118, 123, 127, 130, 138, 138, 146, 147, 162, 164, 187, 190, 214, 216], "q = (1/2, 0, 0)": [26, 31, 33, 37, 50, 51, 58, 62, 68, 72, 74, 76, 78, 80, 83, 95, 97, 98, 111, 112, 113, 113, 114, 116, 131, 135, 138, 138, 141, 152, 162, 163, 186, 197, 208, 223], "q = (0, 1/2, 0)": [47, 47, 54, 54, 60, 60, 63, 63, 74, 74, 78, 78, 86, 86, 92, 92, 94, 94, 110, 110, 117, 117, 128, 128, 133, 133, 142, 142, 146, 146, 163, 163, 185, 185, 204, 204], "q = (0, 1/2, 1/2)": [48, 48, 53, 53, 58, 58, 67, 67, 75, 75, 79, 79, 83, 83, 89, 89, 93, 93, 109, 109, 120, 120, 128, 128, 133, 133, 141, 141, 145, 145, 163, 163, 184, 184, 212, 212], "q = (1/2, 1/2, 0)": [49, 49, 55, 55, 62, 62, 68, 68, 71, 71, 73, 73, 88, 88, 94, 94, 103, 103, 107, 107, 124, 124, 127, 127, 132, 132, 142, 142, 143, 143, 163, 163, 181, 181, 198, 198], "q = (1/2, 1/2, 1/2)": [49, 49, 52, 52, 62, 62, 68, 68, 73, 73, 75, 75, 88, 88, 92, 92, 104, 104, 106, 106, 125, 125, 127, 127, 132, 132, 140, 140, 142, 142, 163, 163, 183, 183, 202, 202]}, "dispersion_cm-1": {"(ζ, 0, 0)": {"ζ = 0": [0, 0, 0, 31, 46, 47, 52, 55, 67, 69, 78, 78, 83, 88, 89, 95, 97, 103, 107, 109, 114, 116, 118, 120, 130, 134, 138, 140, 144, 146, 162, 164, 183, 197, 207, 221], "ζ = 1/4*": [18, 21, 23, 39, 46, 50, 53, 57, 70, 72, 75, 78, 80, 80, 86, 96, 97, 103, 109, 111, 114, 115, 117, 118, 131, 134, 138, 138, 143, 150, 162, 164, 185, 197, 207, 222], "ζ = 1/2": [26, 31, 33, 37, 50, 51, 58, 62, 68, 72, 74, 76, 78, 80, 83, 95, 97, 98, 111, 112, 113, 113, 114, 116, 131, 135, 138, 138, 141, 152, 162, 163, 186, 197, 208, 223]}, "(0, ζ, 0)": {"ζ = 0": [0, 0, 0, 30, 46, 47, 52, 55, 67, 69, 78, 78, 83, 89, 89, 95, 97, 106, 109, 114, 115, 116, 118, 120, 120, 130, 137, 138, 140, 144, 164, 183, 184, 204, 207, 207], "ζ = 1/4*": [33, 38, 46, 46, 55, 58, 65, 65, 70, 70, 75, 77, 86, 88, 92, 93, 101, 103, 111, 113, 117, 118, 118, 122, 127, 131, 137, 139, 142, 143, 171, 172, 181, 195, 197, 209], "ζ = 1/2": [47, 47, 54, 54, 60, 60, 63, 63, 74, 74, 78, 78, 86, 86, 92, 92, 94, 94, 110, 110, 117, 117, 128, 128, 133, 133, 142, 142, 146, 146, 163, 163, 185, 185, 204, 204]}, "(0, 0, ζ)": {"ζ = 0": [0, 0, 0, 30, 46, 47, 52, 55, 67, 69, 78, 78, 83, 88, 89, 95, 97, 103, 109, 112, 114, 115, 118, 120, 120, 137, 138, 140, 144, 146, 162, 164, 183, 192, 207, 223], "ζ = 1/4*": [15, 16, 29, 31, 41, 46, 55, 58, 65, 69, 76, 77, 79, 88, 89, 96, 96, 104, 108, 110, 113, 115, 117, 121, 123, 134, 138, 139, 144, 147, 162, 164, 185, 191, 211, 220], "ζ = 1/2": [24, 25, 30, 31, 45, 53, 57, 59, 62, 65, 70, 74, 78, 88, 89, 96, 97, 105, 107, 108, 112, 115, 118, 123, 127, 130, 138, 138, 146, 147, 162, 164, 187, 190, 214, 216]}}, "density_of_states": {"bin_width_cm-1": 20, "percent_of_modes": [0, 4, 13, 16, 12, 16, 14, 8, 6, 6, 5, 0]}, "mean_frequency_cm-1": 108, "mean_frequency_by_element_cm-1": {"Ag": 90, "La": 96, "Mg": 173, "Te": 97}, "debye_temperature_of_the_mean_frequency_K": 208, "widest_gap_cm-1": 0, "zero_point_energy_meV_per_atom": 20.1, "vibrational_free_energy_meV_per_atom": {"50 K": 19, "100 K": 12, "200 K": -17, "298 K": -57, "600 K": -225, "1000 K": -508}, "vibrational_entropy_J_per_K_mol_atoms": {"50 K": 7.7, "100 K": 19.3, "200 K": 34.6, "298 K": 44.2, "600 K": 61.4, "1000 K": 74.0}, "isochoric_heat_capacity_J_per_K_mol_atoms": {"50 K": 12.6, "100 K": 20.1, "200 K": 23.5, "298 K": 24.3, "600 K": 24.8, "1000 K": 24.9}, "isochoric_specific_heat_at_298_K_J_per_g_K": 0.223, "mean_on_site_force_constant_N_per_m": {"Ag": 62, "La": 87, "Mg": 45, "Te": 80}, "rms_displacement_along_one_axis_at_298_K_Å": {"Ag": 0.137, "La": 0.102, "Mg": 0.129, "Te": 0.107}, "rms_displacement_along_one_axis_at_0_K_Å": {"Ag": 0.048, "La": 0.039, "Mg": 0.067, "Te": 0.04}, "rms_displacement_by_axis_at_298_K_Å": {"Ag": {"a": 0.156, "b": 0.128, "c": 0.12}, "La": {"a": 0.111, "b": 0.089, "c": 0.103}, "Mg": {"a": 0.127, "b": 0.127, "c": 0.133}, "Te": {"a": 0.113, "b": 0.102, "c": 0.106}}}, "ground_state": {"method": "r²SCAN+rVV10", "program": "dft", "energy_above_hull_meV_per_atom": 30, "magnetic_order": "none"}, "notes_on_the_results": {"notes": ["The zone's boundary is listed only where a wave doubles the cell. The softest mode there has 54% of its kinetic energy on Te and 40% on Ag. Ag moves furthest.", "The spectrum has no gap wider than 6 cm⁻¹."]}, "run_times": {"this_property": ["r²SCAN+rVV10 single point, 97 runs: from 14 s (12 atoms, 192 k-points) to 1.8 min (24 atoms, 96 k-points) on 16 vCPUs, summing to 94 min.", "r²SCAN DFPT permittivity and Born charges with their ground state (12 atoms, 72 k-points, further k-points of its own for the field's response): 2.1 min on 16 vCPUs (Intel Xeon).", "phonopy, phonon spectrum and thermal properties from given force constants (12 atoms): 2 s on 4 vCPUs (AMD EPYC).", "phonopy, phonon density of states from given force constants (12 atoms): 3 s on 4 vCPUs (Intel Xeon).", "phonopy, phonon dispersion from given force constants (12 atoms): 1 s on 4 vCPUs (AMD EPYC).", "Together these used 26 vCPU-hours."]}}